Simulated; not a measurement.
{"formula": "ZnSnP2", "space_group": "I-42d", "property": "the optical frequencies, with the atoms that move in each", "method": {"name": "lattice dynamics at Γ, starting from the crystal as relaxed in r²SCAN", "program": "our DFT code", "run_in": "r²SCAN", "as_run": ["Our DFT code calculated the vibrations at Γ by perturbation theory in r²SCAN, for the relaxed crystal."], "in_general": "The harmonic frequencies at the zone centre of the primitive cell are calculated in the ground state's own method and magnetic order, for a metal or an insulator. They leave out the longitudinal shift, anharmonicity and the rest of the zone, so they can't show that a crystal is stable. Against 15 or more crystals' measurements, r²SCAN's and HSE06's highest frequency was typically 2 or 3% off, more if soft. Our DFT code gives the force constants, or VASP the forces on displaced atoms, from which our own scripts take them. The scripts impose the crystal's symmetry and the acoustic sum rule, and find the modes."}, "notes": ["Our DFT code calculated the vibrations at Γ by perturbation theory in r²SCAN, for the relaxed crystal."], "values": {"lowest_optical_vibration_at_Γ_in_cm⁻¹": 86, "highest_vibration_at_Γ_without_the_longitudinal_shift_in_cm⁻¹": 356}, "structure": {"cell": {"a": 5.651, "c": 11.324}, "sites": [["Zn", "4a", 0, 0, 0], ["Sn", "4b", 0, 0, 0.5], ["P", "8d", 0.2283, 0.25, 0.125]], "relaxed_in": "r²SCAN", "starting_structure": "a calculated one from the Materials Project"}, "notes_on_the_results": {"notes": ["Optical vibrations at Γ in cm⁻¹, each with the element that has the largest share of its kinetic energy: 86 (×2, 48% Sn), 102 (52% Zn), 106 (48% Sn), 118 (×2, 47% Zn), 174 (×2, 67% Zn), 202 (54% Zn), 302 (100% P), 305 (100% P), 310 (×2, 78% P), 314 (73% P), 324 (×2, 81% P), 335 (×2, 86% P), 337 (100% P), 353 (89% P), 356 (89% P). In a polar crystal these are the transverse frequencies.", "Each element's frequency in cm⁻¹, if one of its atoms moved in every primitive cell, all in step, with the other atoms held, as a root mean square over sites and directions: Zn 166, Sn 163 and P 305. The root mean square of all the frequencies at Γ, with the three acoustic ones as zero, is 245 cm⁻¹."]}, "run_times": {"this_calculation": ["Our DFT code, r²SCAN DFPT Γ-point phonons with their ground state (8 atoms, 147 k-points): 79 s on 16 vCPUs (AMD EPYC)."]}}